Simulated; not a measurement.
{"formula": "HfZr3N4", "space_group": "R-3m", "property": "orbital make-up of the electronic states", "method": {"name": "r²SCAN, with Löwdin's projections of the states", "program": "our DFT code", "known_error": "In our tests on 61 crystals, our DFT code and VASP agreed within 0.05 eV on a centre and 1 point on a share nine times in ten, but another choice of orbitals often changes a share by 10 to 60% of itself, and typically moves a centre by 0.1 eV, or by 0.3 for an early metal's d and 0.7 for a metal's p."}, "notes": ["Our DFT code projects the states on free atoms' orbitals, made orthogonal by Löwdin's method, and our own script averages over energy, so counts and shares are approximate.", "A shell's centre is the mean energy of the middle 80% of its filled states, over all its element's atoms, and its marks are the means around their 10% and 90% points. Its count includes its share of the bonds, so a formally empty shell has one too.", "What a shell has below the lowest energy that is counted, as in the 2s bands of N, O and F, is left out, so its count can be short.", "Energies are from the Fermi level, and states are counted down to −12 eV. A shell may have gaps between its marks, so its centre is a mean and needn't be a level. Weight in a distant band can pull a mark far out, and the centre too.", "Densities of states are of both spins, and are converged to about 5%, except beside narrow peaks and in dips. Those at the Fermi level are averaged over about 0.1 eV, so beside a steep edge they take in its tail.", "The rest of the states lies in shells that aren't named, such as most elements' outer s, or in no orbital, as between the atoms. Most metals' empty p shells aren't projected on, so their neighbours' counts and shares take in part of that weight.", "These states are calculated without spin–orbit coupling, which would split Hf 5d."], "structure": {"cell": {"a": 3.231, "c": 31.705}, "sites": [["Hf", "3a", 0, 0, 0], ["Zr", "3b", 0, 0, 0.5], ["Zr", "6c", 0, 0, 0.2501], ["N", "6c", 0, 0, 0.1249], ["N", "6c", 0, 0, 0.3733]], "relaxed_in": "r²SCAN", "starting_structure": "a calculated one from the Alexandria database"}, "values": {"filled_shells": {"Hf 5d": {"electrons_per_atom": 2.3, "centre_eV": -4.85, "lower_mark_eV": -7.3, "upper_mark_eV": -0.7}, "Zr 4d": {"electrons_per_atom": 2.5, "centre_eV": -4.25, "lower_mark_eV": -6.8, "upper_mark_eV": -0.5}, "N 2p": {"electrons_per_atom": 4.1, "centre_eV": -5.48, "lower_mark_eV": -7.0, "upper_mark_eV": -3.8}}, "states_at_the_fermi_level_per_eV_per_atom": 0.3, "mean_states_per_eV_per_atom_in_ranges_from_the_fermi_level": {"−1.5 to 0 eV": 0.23, "−0.3 to 0 eV": 0.31, "0 to 0.3 eV": 0.32, "0 to 1.5 eV": 0.37}, "shares_at_the_fermi_level_percent": {"Zr 4d": 64, "N 2p": 17, "Hf 5d": 16, "the rest": 4}, "states_at_the_fermi_level_per_eV_per_atom_of_its_element": {"Hf 5d": 0.38, "Zr 4d": 0.52, "N 2p": 0.1}}, "ground_state": {"method": "r²SCAN", "program": "our DFT code", "energy_above_hull_meV_per_atom": 33, "magnetic_order": "none"}, "notes_on_the_results": {"notes": ["Within 1.5 eV of the Fermi level the density of states, per eV and atom and averaged over about 0.1 eV, is highest (0.42) at the upper end of that range. Within 1.5 eV of the Fermi level it is lowest (0.15) at the lower end of that range."]}, "run_times": {"this_property": ["Our DFT code, r²SCAN single point with density of states (8 atoms, 13×13×13 k-mesh, 23×23×23 k-mesh for the density of states): 29 s on 16 vCPUs (AMD EPYC)."]}}